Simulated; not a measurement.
{"formula": "YCu6Ga4", "space_group": "P-6m2", "property": "plasma frequency and Fermi velocity", "method": {"name": "r²SCAN", "program": "The DFT code and BoltzTraP2 26.3.1", "known_error": "In our tests on 28 metals, its plasma frequencies missed the measured ones by 13% in the median and were mostly too high, most of all in the magnets Fe and FeSn, at 1.7 and 2.6 times the measured."}, "notes": ["BoltzTraP2 interpolated the bands from 126 irreducible k-points. The sums over the Fermi surface are at 300 K, without spin–orbit coupling. The plasma frequency is Drude's, unscreened. All electrons are taken to have one mean free path λ, which isn't calculated. Correlations that make electrons heavier are left out."], "values": {"plasma_frequency_eV": 5.57, "rms_fermi_velocity_1e5_m_per_s": 7.43, "resistivity_times_mean_free_path_1e-16_ohm_m2": 12.8, "lowest_plasma_frequency_eV": 5.2, "highest_plasma_frequency_eV": 6.23, "resistivity_times_mean_free_path_along_best_axis_1e-16_ohm_m2": 9.77, "resistivity_times_mean_free_path_along_worst_axis_1e-16_ohm_m2": 15.2}, "structure": {"cell": {"a": 6.838, "c": 3.975}, "sites": [["Y", "1a", 0, 0, 0], ["Cu", "3j", 0.5398, 0.4602, 0], ["Cu", "3k", 0.2093, 0.7907, 0.5], ["Ga", "1c", "1/3", "2/3", 0], ["Ga", "3k", 0.8045, 0.1955, 0.5]], "relaxed_in": "r²SCAN", "starting_structure": "a calculated one from the Alexandria database"}, "ground_state": {"method": "r²SCAN", "program": "dft", "energy_above_hull_meV_per_atom": 47, "magnetic_order": "none"}, "notes_on_the_results": {"notes": ["The plasma frequency is 5.20 eV in the ab plane and 6.23 along c, with a root mean square of 5.57. On their own k-mesh, these sums have 0.31 states per eV and atom at the Fermi level.", "The resistivity times λ is 15.2 × 10⁻¹⁶ Ω m² in the ab plane and 9.77 along c, with a harmonic mean of 12.8."]}, "run_times": {"this_property": ["r²SCAN single point with band energies (11 atoms, 360 k-points, bands at 56 k-points): 36 s on 4 vCPUs (AMD EPYC).", "r²SCAN single point with band energies, 2 runs (11 atoms, 360 k-points): 16 s (bands at 126 k-points) and 32 s (bands at 320 k-points) on 16 vCPUs (AMD EPYC).", "BoltzTraP2, band interpolation and Boltzmann transport, 2 runs (11 atoms, 6 bands): 12 s (56 irreducible k-points) and 13 s (126 irreducible k-points) on 4 vCPUs (AMD EPYC).", "Together these used 17 vCPU-minutes."]}}